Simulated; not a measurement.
{"formula": "GaSnIrS2", "space_group": "Cm", "property": "infrared spectrum", "method": {"name": "r²SCAN, from the harmonic vibrations at Γ and the Born charges", "program": "dft", "known_error": "In our tests of r²SCAN on 200 measured infrared and Raman lines of 41 crystals, half of the frequencies were within 1.6% and nine in ten within 7%, soft ones worst, but no intensity was compared with a measurement."}, "notes": ["By symmetry, the optical modes are 8A′ + 4A″, seen in both Raman and infrared spectra.", "Only a few kinds of bond are examined in naming a mode's motion, so it may also stretch others.", "The lines are at their harmonic, transverse frequencies. Stability away from Γ wasn't calculated. Intensities are areas, averaged over directions and for a mole of the formula as it's written. A relative one has the largest as 100. Brackets give the direction of the field that is absorbed. Only the main shares of the kinetic energy are given.", "The values leave out spin–orbit coupling."], "values": {"infrared_active_lines": 12, "strongest_line_cm-1": 200, "its_intensity_km_per_mol": 422, "total_intensity_km_per_mol": 1361, "highest_polar_longitudinal_frequency_cm-1": 360, "lines": [{"frequency_cm-1": 105, "symmetry": "A″ (∥ b)", "relative_intensity": 4, "raman_active": true, "kinetic_energy": "Ga 72%"}, {"frequency_cm-1": 139, "symmetry": "A′ (⊥ b)", "relative_intensity": 16, "raman_active": true, "kinetic_energy": "Sn 68%, Ir 23%"}, {"frequency_cm-1": 150, "symmetry": "A′ (⊥ b)", "relative_intensity": 9, "raman_active": true, "kinetic_energy": "Ga 75%"}, {"frequency_cm-1": 197, "symmetry": "A′ (⊥ b)", "relative_intensity": 24, "raman_active": true, "kinetic_energy": "Sn 48%, Ir 43%"}, {"frequency_cm-1": 200, "symmetry": "A″ (∥ b)", "relative_intensity": 100, "raman_active": true, "kinetic_energy": "S 73%, Sn 17%", "motion": "stretches Ga–S and Ir–S"}, {"frequency_cm-1": 214, "symmetry": "A″ (∥ b)", "relative_intensity": 0, "raman_active": true, "kinetic_energy": "Sn 43%, Ir 34%, S 21%"}, {"frequency_cm-1": 235, "symmetry": "A′ (⊥ b)", "relative_intensity": 6, "raman_active": true, "kinetic_energy": "Ga 42%, Ir 34%, S 22%"}, {"frequency_cm-1": 247, "symmetry": "A″ (∥ b)", "relative_intensity": 0, "raman_active": true, "kinetic_energy": "S 86%", "motion": "stretches Ir–S"}, {"frequency_cm-1": 274, "symmetry": "A′ (⊥ b)", "relative_intensity": 65, "raman_active": true, "kinetic_energy": "S 76%", "motion": "stretches Ga–S"}, {"frequency_cm-1": 312, "symmetry": "A′ (⊥ b)", "relative_intensity": 34, "raman_active": true, "kinetic_energy": "S 89%"}, {"frequency_cm-1": 334, "symmetry": "A′ (⊥ b)", "relative_intensity": 38, "raman_active": true, "kinetic_energy": "S 86%", "motion": "stretches Ir–S"}, {"frequency_cm-1": 344, "symmetry": "A′ (⊥ b)", "relative_intensity": 26, "raman_active": true, "kinetic_energy": "S 81%, Ga 18%", "motion": "stretches Ga–S and Ir–S"}]}, "structure": {"cell": {"a": 10.535, "b": 3.922, "c": 5.101, "beta": 108.94}, "sites": [["Ga", "2a", 0, 0, 0], ["Sn", "2a", 0.3421, 0, 0.4406], ["Ir", "2a", 0.7737, 0, 0.6862], ["S", "2a", 0.2074, 0, 0.926], ["S", "2a", 0.5556, 0, 0.3176]], "relaxed_in": "r²SCAN", "starting_structure": "a calculated one from the Alexandria database"}, "ground_state": {"method": "r²SCAN", "program": "dft", "energy_above_hull_meV_per_atom": 76, "magnetic_order": "none"}, "notes_on_the_results": {"notes": ["The Born charges, as means over directions and each element's atoms, are 2.67 for Ga, 3.41 for Sn, −2.26 for Ir and −1.91 for S. A line's dipole needn't follow from the mean Born charges, since their principal values run from −2.99 to −1.40 for Ir and from −2.18 to −1.40 for S.", "The remaining notes are on the crystal's structure and ground state.", "At its size, the gap in r²SCAN is typically 20 to 40% too narrow, by our tests, and can be under half the real one."]}, "run_times": {"this_property": ["r²SCAN DFPT Γ-point phonons, permittivity and Born charges with their ground state (5 atoms, 243 k-points, 825-point k-mesh for the density and further k-points of its own for the field's response): 68 s on 16 vCPUs (Intel Xeon)."]}}